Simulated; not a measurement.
{"formula": "K3Ge(OH)S3·H2O", "space_group": "P-1", "property": "dielectric response", "method": {"name": "r²SCAN perturbation theory, at 0 K", "program": "dft"}, "notes": ["Harmonic stretches of bonds to H lie several per cent above the real ones.", "Any group that turns in the real crystal, and would add to the static permittivity, is held here in one orientation.", "The indices and the reflectance, at normal incidence, hold well below the gap and above the vibrations, and the polarisability is by Clausius and Mossotti's relation. A single permittivity is a mean over directions, and the single index and the reflectance follow from the mean electronic permittivity. The principal indices are listed lowest first, and the birefringence is their spread.", "Tensors have x along a and y in the plane of a and b, and a Born tensor is that of the atom at its site's listed position, with a row for each direction of the field. An element's sites are numbered in the structure's order.", "The listed frequencies are harmonic, at Γ and transverse, with each degenerate set given once. Stability away from Γ wasn't calculated.", "The remaining notes are on the crystal's structure and ground state.", "The gap in r²SCAN is typically 20 to 30% too narrow, by our tests."], "values": {"static_permittivity": 8.39, "electronic_permittivity": 3.07, "ionic_permittivity": 5.32, "refractive_index": 1.75, "principal_refractive_indices": [1.682, 1.775, 1.798], "birefringence": 0.115, "reflectance_below_the_gap": 0.075, "electronic_polarisability_Å3_per_formula_unit": 22.6, "static_permittivity_tensor": [[6.76, -0.82, 0.78], [-0.82, 10.7, -1.55], [0.78, -1.55, 7.7]], "electronic_permittivity_tensor": [[2.88, 0.13, -0.01], [0.13, 3.17, -0.02], [-0.01, -0.02, 3.16]], "born_charges_e": [{"site": "K1", "mean": 1.26, "tensor": [[1.18, -0.05, 0.04], [-0.04, 1.3, 0], [0.02, 0.03, 1.29]]}, {"site": "K2", "mean": 1.15, "tensor": [[1.28, 0.08, -0.02], [0.08, 1.14, 0.07], [-0.04, -0.04, 1.04]]}, {"site": "K3", "mean": 1.16, "tensor": [[1.23, -0.04, 0.02], [-0.02, 1.01, -0.13], [0.05, -0.1, 1.24]]}, {"site": "Ge", "mean": 2.53, "tensor": [[2.06, 0.42, 0.07], [0.46, 2.56, -0.01], [-0.12, -0.04, 2.96]]}, {"site": "O1", "mean": -1.66, "tensor": [[-1.86, 0.51, 0.22], [0.41, -1.5, -0.36], [0.17, -0.42, -1.64]]}, {"site": "O2", "mean": -1.39, "tensor": [[-1.34, -0.24, 0.18], [-0.25, -1.91, 0.37], [0.09, 0.2, -0.92]]}, {"site": "H1", "mean": 0.58, "tensor": [[0.24, -0.14, -0.21], [0.01, 0.59, 0.48], [-0.01, 0.54, 0.92]]}, {"site": "H2", "mean": 0.64, "tensor": [[0.88, 0.55, -0.34], [0.66, 0.71, -0.33], [-0.19, -0.18, 0.32]]}, {"site": "H3", "mean": 0.62, "tensor": [[0.28, -0.25, 0.05], [-0.44, 1.29, -0.19], [0.05, -0.13, 0.3]]}, {"site": "S1", "mean": -1.63, "tensor": [[-1.54, -0.54, 0.06], [-0.5, -2.04, 0.07], [0.09, 0.09, -1.31]]}, {"site": "S2", "mean": -1.63, "tensor": [[-1.13, 0, 0.01], [-0.04, -1.65, 0.29], [-0.01, 0.33, -2.09]]}, {"site": "S3", "mean": -1.62, "tensor": [[-1.28, -0.29, -0.09], [-0.33, -1.49, -0.26], [-0.1, -0.28, -2.09]]}], "infrared_active_frequencies_cm-1": [34, 64, 83, 89, 97, 102, 111, 115, 124, 129, 130, 138, 151, 177, 183, 202, 206, 249, 254, 260, 391, 404, 417, 584, 610, 658, 743, 768, 1086, 1685, 3234, 3314, 3348], "permittivity_that_each_adds": [1.75, 0.36, 0.1, 0.2, 0.25, 0.04, 0.37, 0.12, 0.18, 0.38, 0.34, 0.26, 0.05, 0.1, 0.04, 0.11, 0.09, 0.0, 0.09, 0.06, 0.01, 0.14, 0.13, 0.05, 0.0, 0.02, 0.02, 0.01, 0.01, 0.0, 0.02, 0.01, 0.01], "other_optical_frequencies_cm-1": [34, 52, 68, 69, 76, 90, 93, 102, 104, 110, 112, 123, 126, 135, 136, 145, 171, 186, 195, 204, 250, 259, 268, 390, 411, 424, 580, 610, 657, 756, 766, 1093, 1683, 3234, 3315, 3334], "highest_polar_longitudinal_frequency_cm-1": 3372}, "structure": {"cell": {"a": 6.683, "b": 7.471, "c": 10.013, "alpha": 87.54, "beta": 82.14, "gamma": 69.63}, "sites": [["K", "2i", 0.1111, 0.3785, 0.2272], ["K", "2i", 0.2524, 0.7367, 0.4432], ["K", "2i", 0.2597, 0.8573, 0.0594], ["Ge", "2i", 0.3062, 0.1111, 0.7253], ["O", "2i", 0.3997, 0.0032, 0.2915], ["O", "2i", 0.4577, 0.5071, 0.2101], ["H", "2i", 0.3556, 0.0796, 0.3751], ["H", "2i", 0.4365, 0.4328, 0.8279], ["H", "2i", 0.4462, 0.6199, 0.7652], ["S", "2i", 0.1645, 0.8863, 0.7432], ["S", "2i", 0.2293, 0.2967, 0.5506], ["S", "2i", 0.2292, 0.271, 0.9148]], "relaxed_in": "r²SCAN", "starting_structure": "a calculated one from the Materials Project"}, "ground_state": {"method": "r²SCAN", "program": "dft", "energy_above_hull_meV_per_atom": 0, "magnetic_order": "none"}, "notes_on_the_results": {"notes": ["Of the 5.32 that the ions add to the mean permittivity, 1.75 comes from the vibration at 34 cm⁻¹ (kinetic energy 72% K and 19% S). The polar vibrations' mean frequency, weighted by what each adds and taken over inverse squares, is 55 cm⁻¹.", "The lowest optical vibration's kinetic energy is 45% S, 36% K and 11% O, and the highest one's 94% H.", "The structure's symmetry forbids piezoelectricity."], "on_the_method": {"known_error": "In our tests against measurements, in r²SCAN, electronic permittivities of main-group and closed-shell compounds were typically 4% too high (65 crystals), and static ones under 20 were 4% off (85, mostly measured at room temperature), but no tested crystal was molecular or hydrogen-bonded."}}, "run_times": {"this_property": ["r²SCAN DFPT Γ-point phonons, permittivity and Born charges with their ground state (24 atoms, 24 k-points, further k-points of its own for the field's response): 80 s on 16 vCPUs (Intel Xeon)."]}}